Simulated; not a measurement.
{"formula": "CaHoCuSe3", "space_group": "Cmcm", "property": "Bader charges", "method": {"name": "r²SCAN, with Bader's analysis of the density", "program": "our DFT code", "known_error": "In our tests on ten compounds of lanthanides with 4f in the core, our DFT code's charge on the lanthanide was 0.03 to 0.08 e higher than VASP's, and no other element's differed by more."}, "notes": ["A Bader charge is not an oxidation state: in a salt it's usually smaller, and in an alloy it also counts how the atoms share the space.", "Our own script averages the atoms' charges, and gives any maximum of the density on a bond between two like atoms of a non-metal or metalloid to those atoms.", "The remaining notes are on the crystal's structure and ground state.", "Ho is calculated as trivalent, with its 4f electrons held in the core, so their moment and levels are left out. Its PAW file is pslibrary's, regenerated with an added f projector that was set by agreement with VASP.", "r²SCAN puts Cu's and Ag's filled d levels too high, so such a compound's gap is typically 0.6 to 1.1 eV too narrow, and can close."], "values": {"mean_charges_e": {"Ca": 1.53, "Ho": 1.87, "Cu": 0.27, "Se": -1.22}, "mean_basin_volumes_Å3": {"Ca": 14.4, "Ho": 15.5, "Cu": 14.2, "Se": 31.4}}, "structure": {"cell": {"a": 3.979, "b": 13.167, "c": 10.547}, "sites": [["Ca", "4c", 0, 0.2433, 0.25], ["Ho", "4a", 0, 0, 0], ["Cu", "4c", 0, 0.5245, 0.25], ["Se", "4c", 0, 0.9128, 0.25], ["Se", "8f", 0, 0.3585, 0.5719]], "relaxed_in": "r²SCAN", "starting_structure": "a calculated one from the Alexandria database"}, "ground_state": {"method": "r²SCAN", "program": "our DFT code", "energy_above_hull_meV_per_atom": 0, "magnetic_order_without_4f_moments": "none"}, "run_times": {"this_property": ["Our DFT code, r²SCAN single point with Bader charges (12 atoms, 180 k-points): 21 s on 4 vCPUs (AMD EPYC)."]}}